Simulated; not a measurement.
{"formula": "MgHfO3", "space_group": "R3c", "property": "dielectric response", "method": {"name": "r²SCAN perturbation theory, at 0 K", "program": "dft", "known_error": "In our tests against measurements, in r²SCAN, electronic permittivities under 5, in transition metals' compounds, were typically 10% off (4 crystals), and static ones under 20 were 4% off (85, mostly measured at room temperature)."}, "notes": ["The indices and the reflectance, at normal incidence, hold well below the gap and above the vibrations, and the polarisability is by Clausius and Mossotti's relation. A single permittivity is a mean over directions, and the single index and the reflectance follow from the mean electronic permittivity. The principal indices are listed lowest first, and the birefringence is their spread.", "Tensors have x along a and y in the plane of a and b, and a Born tensor is that of the atom at its site's listed position, with a row for each direction of the field.", "The listed frequencies are harmonic, at Γ and transverse, with each degenerate set given once. Stability away from Γ wasn't calculated.", "The static permittivity is for a cell that keeps its shape, so it leaves out any part from a piezoelectric strain.", "The values leave out spin–orbit coupling.", "The remaining notes are on the crystal's structure and ground state.", "The gap in r²SCAN is typically 20 to 30% too narrow, by our tests."], "values": {"static_permittivity": 16.2, "electronic_permittivity": 3.84, "ionic_permittivity": 12.4, "refractive_index": 1.96, "principal_refractive_indices": [1.942, 1.968, 1.968], "birefringence": 0.026, "reflectance_below_the_gap": 0.105, "electronic_polarisability_Å3_per_formula_unit": 6.59, "static_permittivity_tensor": [[16.0, 0, 0], [0, 16.0, 0], [0, 0, 16.7]], "electronic_permittivity_tensor": [[3.87, 0, 0], [0, 3.87, 0], [0, 0, 3.77]], "born_charges_e": [{"site": "Mg", "mean": 2.07, "tensor": [[2.11, 0.18, 0], [-0.18, 2.11, 0], [0, 0, 1.99]]}, {"site": "Hf", "mean": 5.2, "tensor": [[5.27, 0.63, 0], [-0.63, 5.27, 0], [0, 0, 5.07]]}, {"site": "O", "mean": -2.42, "tensor": [[-1.88, 0.11, 0.12], [0.09, -3.04, -1.0], [0.22, -1.01, -2.35]]}], "infrared_active_frequencies_cm-1": [172, 236, 249, 287, 299, 303, 363, 408, 454, 455, 527, 562, 593], "permittivity_that_each_adds": [0.91, 1.89, 3.03, 0.04, 0.12, 1.76, 1.14, 1.99, 0.29, 0.06, 0.6, 0.51, 0.05], "other_optical_frequencies_cm-1": [160, 328, 410, 517, 762], "highest_polar_longitudinal_frequency_cm-1": 745}, "structure": {"cell": {"a": 5.262, "c": 14.206}, "sites": [["Mg", "6a", 0, 0, 0], ["Hf", "6a", 0, 0, 0.2106], ["O", "18b", 0.0345, 0.3618, 0.2739]], "relaxed_in": "r²SCAN", "starting_structure": "a calculated one, made by putting other elements into a structure from the Materials Project or the Crystallography Open Database and relaxing it with the learned potential PET-OMat"}, "ground_state": {"method": "r²SCAN", "program": "dft", "energy_above_hull_meV_per_atom": 32, "magnetic_order": "none"}, "notes_on_the_results": {"notes": ["Of the 12.4 that the ions add to the mean permittivity, 3.03 comes from the vibration at 249 cm⁻¹ (kinetic energy 67% O, 20% Mg and 13% Hf), 1.99 from that at 408 cm⁻¹ (50% O and 50% Mg) and 1.89 from that at 236 cm⁻¹ (48% O, 28% Hf and 24% Mg). The lowest vibration that adds 0.1 or more is at 172 cm⁻¹ (91% Hf), and adds 0.91. The polar vibrations' mean frequency, weighted by what each adds and taken over inverse squares, is 277 cm⁻¹.", "The lowest optical vibration's kinetic energy is 81% Hf and 17% Mg, and the highest one's 100% O."]}, "run_times": {"this_property": ["r²SCAN DFPT Γ-point phonons, permittivity and Born charges with their ground state (10 atoms, 108 k-points, further k-points of its own for the field's response): 99 s on 4 vCPUs (Intel Xeon Platinum 8259CL)."]}}